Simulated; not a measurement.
{"formula": "AgCuS", "space_group": "Pnma", "property": "point defect", "of": {"defect": "Sr on Ag's site"}, "method": {"name": "r²SCAN supercell at one k-point, searched from several starting structures in PBEsol, corrected for its size, and set against HSE06's band edges", "program": "VASP 6.6.1, with our DFT code for the band edges and the permittivity, and pydefect 0.10.1 for the correction"}, "notes": ["Only the nearest neighbours are listed, so longer bonds may be left out.", "The remaining notes are on the crystal's structure and ground state.", "A measured crystal that otherwise matches it is reported with a distortion to a lower symmetry, which the calculated one lacks.", "r²SCAN puts Cu's and Ag's filled d levels too high, so such a compound's gap is typically 0.6 to 1.1 eV too narrow, and can close."], "caution": "Some of these results are doubtful; see the notes after them.", "structure": {"cell": {"a": 8.156, "b": 3.98, "c": 6.577}, "sites": [["Ag", "4c", 0.0127, 0.25, 0.1787], ["Cu", "4c", 0.24, 0.25, 0.8015], ["S", "4c", 0.2268, 0.25, 0.4519]], "relaxed_in": "r²SCAN", "starting_structure": "a measured one from the Crystallography Open Database"}, "values": {"stable_charges": null, "transition_levels": null, "formation_energy_with_fermi_level_at_valence_band_top_eV": null, "formation_energy_with_fermi_level_in_mid_gap_eV": null}, "ground_state": {"method": "r²SCAN", "program": "our DFT code", "energy_above_hull_meV_per_atom": 17, "magnetic_order": "none"}, "notes_on_the_results": {"notes": ["Charges from +1 to −1 were calculated, in a supercell of 48 atoms whose images lie 10.3 Å apart. There, at one mean-value k-point, away from Γ, VASP relaxed 13 defect structures with PBEsol, and then, with r²SCAN, the best at each charge that the defect held. A relaxation stops, often at its first step in the second functional, once it is predicted to gain under 4 meV more in the first or 8 meV in the second, and that gain is counted. One that runs out of steps may have up to 50 meV left. The size correction (after Kumagai and Oba) uses a static permittivity of 12 to 22 by axis. Of two sites it is on the one that is lowest at a charge of +1, by 0.00 eV in PBEsol. Its other charges were started only there, and on another site its levels may differ.", "The band edges are HSE06's, by our DFT code, 1.2 eV apart. Aligned by the mean electrostatic potential, HSE06's valence-band top lies 0.68 eV below r²SCAN's, and its conduction-band bottom 0.12 eV below r²SCAN's, whose gap is 0.66 eV with the supercell's settings. Unless it is said below, a deep level stays put while those edges move, so its depth changes by that edge's shift.", "The defect's levels aren't settled, since at a charge of −1 the whole cell rearranged. Started from the same rearrangement, the perfect supercell gains nothing that matters in PBEsol, so the rearrangement is the defect's own, and reaches too far for this cell.", "The study goes on without counting those runs of the defect, so none of the numbers below is settled. That leaves no calculated state at a charge of −1, though one there may be stable. It may lie far lower, so any formation energy below may be far too high, and any charge beyond those that were calculated is a guess. As the Fermi level rises through the gap, the defect's charge goes from +1 to 0. (+1/0) lies 1.01 eV above the valence-band top and 0.21 eV below the conduction-band bottom. At a charge of 0 the electron has a wide orbital made of the band's own states, so that electron's energy is counted from the conduction-band bottom, and moves with it from r²SCAN to HSE06.", "At a charge of +1, it has 4 S at 2.83 to 3.09 Å and 5 Cu at 3.06 to 3.37 Å, where Ag had 2 S at 2.50 Å and 4 Cu at 2.87 to 2.95 Å, and lies 0.7 Å off the site. At a charge of 0, with one unpaired electron and 43% of the atoms' spin on three Ag, two S and two Cu, it has 5 S at 2.83 to 3.40 Å and 4 Cu at 3.09 to 3.17 Å, where Ag had 3 S at 2.49 to 3.27 Å and 4 Cu at 2.87 to 2.95 Å, and lies 0.6 Å off the site.", "Formation energy, not settled: 1.86 eV with the Fermi level in mid-gap (1.25 eV at the valence-band top and 2.27 eV at the conduction-band bottom), under the conditions of growth that favour the defect most, with chemical potentials, counted from the elements at 0 K, of −4.51 eV for Sr and 0.00 eV for Ag, in equilibrium with elemental Ag, solid Cu₃S₂ (structure by analogy), solid CuS from our own calculations and solid SrS from the Materials Project. These energies put the crystal 17 meV per atom above its competing phases of other formulas, which is within the functional's error, so it is taken as level with them, which narrows the chemical potentials' range or fixes them.", "At a charge of 0 the defect can capture a hole from the valence-band top, which frees 1.01 eV. Its luminescence isn't settled, since its levels aren't, so these numbers are only for information. The atoms then move, by 5.0 amu^½ Å in mass-weighted distance, and give 0.19 eV to phonons, so the emission peaks at 0.82 eV. By the forces that set off that motion, the phonons' mean energy is 19 meV, and so the Huang–Rhys factor is 10. That makes the band 0.14 eV wide at half its height in the cold, and 0.24 eV at 300 K. The two states' parabolas cross 0.87 eV up, which is the classical barrier to capture without light. Any error in HSE06's gap passes into these energies.", "At a charge of −1 at least one starting structure didn't settle, or rearranged the whole cell, and is left out.", "These further numbers aren't settled. A state at a charge of −1 isn't counted, since the whole cell rearranged. If it is counted, then by r²SCAN's own states, at +1, 0 and −1, (+1/−1) lies 0.31 eV below the conduction-band bottom.", "The remaining notes are on the crystal's structure and ground state.", "The crystal's relaxation began in space group Pmc2_1 with 12 atoms in the primitive cell, and ended within 0.03 Å of the higher symmetry of space group Pnma."], "on_the_method": {"known_error": "Twenty donors' levels were 0.15 eV from measured ones on average, but the seven deeper than 0.1 eV were 0.4 off and the worst 1.4; formation energies were 0.5 eV off for Schottky and Frenkel pairs, nearly all in halides, and a like calculation of neutral oxygen vacancies was 0.8 eV off."}}, "run_times": {"this_property": ["Our DFT code, r²SCAN single point, 2 runs (12 atoms): 11 s (54 k-points) and 27 s (200 k-points) on 4 vCPUs (AMD EPYC).", "Our DFT code, HSE06 single point with band energies (12 atoms, 72 k-points, bands at 2 k-points): 1.9 min on 16 vCPUs (AMD EPYC).", "Our DFT code, r²SCAN single point with band energies (12 atoms, 108 k-points, bands at 4 k-points): 17 s on 4 vCPUs (AMD EPYC).", "Our DFT code, r²SCAN DFPT Γ-point phonons, permittivity and Born charges with their ground state (12 atoms, 200 k-points, further k-points of its own for the field's response): 2.9 min on 16 vCPUs (AMD EPYC).", "pydefect, finite-size charge corrections, 14 runs: 2 to 3 s each on 4 vCPUs (AMD EPYC), summing to 31 s.", "Its runs, timed or not, include those on the perfect crystal, and any on an element, but not those behind its hull of competing phases."]}}